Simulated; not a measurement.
{"formula": "YCrOTe2", "space_group": "C2/m", "property": "plasma frequency and Fermi velocity", "method": {"name": "r²SCAN", "program": "The DFT code and BoltzTraP2 26.3.1", "known_error": "In our tests on 28 metals, its plasma frequencies missed the measured ones by 13% in the median and were mostly too high, most of all in the magnets Fe and FeSn, at 1.7 and 2.6 times the measured."}, "notes": ["BoltzTraP2 interpolated the bands from 713 irreducible k-points. The sums over the Fermi surface are at 300 K, without spin–orbit coupling. The plasma frequency is Drude's, unscreened. All electrons are taken to have one mean free path λ, which isn't calculated. Correlations that make electrons heavier are left out.", "These are the figures of the magnetic order that is given, and can change much with that order.", "The remaining notes are on the crystal's structure and ground state.", "r²SCAN can give a metal moments that are too large, or that the real one lacks, and can choose the wrong order."], "values": {"plasma_frequency_eV": 1.94, "rms_fermi_velocity_1e5_m_per_s": 3.66, "resistivity_times_mean_free_path_1e-16_ohm_m2": 51.3, "lowest_plasma_frequency_eV": 1.4, "highest_plasma_frequency_eV": 2.37, "resistivity_times_mean_free_path_along_best_axis_1e-16_ohm_m2": 38.1, "resistivity_times_mean_free_path_along_worst_axis_1e-16_ohm_m2": 90.0, "spin_polarisation_of_current_percent": 60}, "structure": {"cell": {"a": 11.933, "b": 3.922, "c": 9.275, "beta": 95.44}, "sites": [["Y", "4i", 0.2104, 0, 0.3466], ["Cr", "2a", 0, 0, 0], ["Cr", "2d", 0, 0.5, 0.5], ["O", "4i", 0.3342, 0, 0.5467], ["Te", "4i", 0.0595, 0, 0.7089], ["Te", "4i", 0.351, 0, 0.9316]], "relaxed_in": "r²SCAN", "starting_structure": "a calculated one, made by putting other elements into a structure from the Materials Project or the Crystallography Open Database and relaxing it with the learned potential PET-OMat"}, "ground_state": {"method": "r²SCAN", "program": "dft", "energy_above_hull_meV_per_atom": 118, "magnetic_order": "ferromagnetic"}, "notes_on_the_results": {"notes": ["The plasma frequency is 2.37 eV along b, 1.93 at 4° from c and 1.40 at 4° from the normal to the bc plane, with a root mean square of 1.94.", "The resistivity times λ is 38.1 × 10⁻¹⁶ Ω m² along b, 47.4 along c and 90.0 normal to the bc plane, with a harmonic mean of 51.3.", "The mean plasma frequency is 1.74 eV for the majority spin and 0.86 eV for the minority spin, which add in squares. In these sums the two spins have 0.20 and 0.04 states per eV and atom, with root-mean-square velocities of 3.57 and 4.13 × 10⁵ m/s. With one relaxation time, the current's spin polarisation is 60%, in favour of the majority spin."]}, "run_times": {"this_property": ["r²SCAN single point with band energies, 5 runs (10 atoms, 480 k-points, spin-polarised): from 23 s (bands at 111 k-points) to 55 s (bands at 713 k-points) on 16 vCPUs (AMD EPYC), summing to 3.0 min.", "BoltzTraP2, band interpolation and Boltzmann transport, 3 runs (10 atoms, 6 bands): from 2 s (111 irreducible k-points) to 3 s (713 irreducible k-points) on 4 vCPUs (AMD EPYC), summing to 8 s.", "Together these used 49 vCPU-minutes."]}}